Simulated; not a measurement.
{"material": "amorphous SiO₂/largely crystalline HfO₂ with an oxide layer of 50% B and 50% V", "family": "dipole layers between amorphous silica and largely crystalline hafnia", "design": {"dopant": "B", "codopant": "V", "share": 50}, "added_cations_1e14_per_cm2": {"B": 3.63, "V": 3.63}, "method": "Learned potentials made this structure. NEP89 quenched the two films, and PET-MAD relaxed them, and then, with every mass set to 25 u, melted the middle of the stack at 5000 K, held it at 3200 K for 4.5 ps, cooled it to 1400 K in 9 ps and then to 100 K, and relaxed it. r²SCAN at 500 eV (PAW, Γ point, dipole correction) then relaxed it for up to 12 steps, towards 0.12 eV/Å. Atoms tagged 0 stayed where the potentials put them, and those tagged 2 moved as one body. The undoped stacks' and crystalline oxides' values were calculated beforehand in the DFT code, with the same PAW files. A threshold shift is the vacuum step of a blank, which is the same stack with a layer of HfO₂, less this stack's.", "check_against_measurements": "This method missed its check: for six elements, differences between mean shifts were 0.32 V off, where 0.25 was allowed and predicting no change gives 0.44. That supports a large change's direction, and not its size. The other quantities are unchecked. No measured shift was compared for B. No measured shift was compared for V.", "limits": "There is no silicon channel, gate metal or fixed charge, and the layer was put at the interface by hand. The potentials have no explicit long-range electrostatics. PET-MAD's energies favour large dipoles more than r²SCAN's do, so it probably exaggerates differences between layers. The slab's free faces can set its gap. The melt's height is fixed by an assumed volume for each oxide, which the added thickness mostly repeats.", "note": "This is one small glass. Its step scatters from glass to glass by 0.6 to 1.2 V, depending on the layer, so only the mean of many is a prediction. A state's shares are as the DFT code divides it among the atoms, and another division would give other shares.", "zero_of_the_shifts": "The blank only adds HfO₂ to HfO₂, which should shift nothing, yet its vacuum step lies 0.26 ± 0.05 V from that of the stack with no layer, for an unknown cause. So the zero of these shifts is unsure by about that much, and those from the blank were mostly more negative than the measured ones. This layer's mean shift is negative from the blank and positive from the stack with no layer, so the calculation doesn't show which way it moves a threshold.", "threshold_shift_of_all_cells_V": {"mean": -0.164, "standard_error": 0.074, "cells": 119, "mean_from_the_stack_with_no_layer": 0.111}, "r2SCAN": {"vacuum_step_hafnia_less_silica_eV": -1.704, "slab_gap_eV": 2.564, "highest_filled_state_shares": {"O": 0.95, "Si": 0.0, "Hf": 0.04, "V": 0.0, "B": 0.0}, "lowest_empty_state_shares": {"O": 0.27, "Si": 0.0, "Hf": 0.04, "V": 0.69, "B": 0.0}, "threshold_shift_V": 0.111, "largest_force_left_eV_per_angstrom": 0.513, "dopants": {"B": {"effective_coordination_number": 2.93, "oxygen_bond_angstrom": 1.369, "share_of_its_oxygens_on_Si": 0.0, "share_of_its_oxygens_on_Hf": 0.64}, "V": {"effective_coordination_number": 3.87, "oxygen_bond_angstrom": 1.726, "share_of_its_oxygens_on_Si": 0.0, "share_of_its_oxygens_on_Hf": 0.81}}, "Si_O_Si_bridges": 47, "oxygens_on_one_Si": 2, "O_O_bonds": 0}, "structure_from_the_learned_potentials": {"cell_angstrom": [10.5, 10.5, 30.0], "elements": "O O O Si O O Si O O Si Si Si O O Si Si O Si O Si O Si Si Si O O Si O Si O O O Si Si O O Si O O Si O O Si O O O O O O O O O O Si O Si Si O O Si O O O O O O O O Si O O O O O O O Hf Hf Hf Hf Hf Hf O Hf O Hf O O O O Hf O Hf O O O Hf O O Hf O O O O O O Hf Hf O O O O Hf Hf O O O O O O O O O O Hf O O O O O Hf Hf Hf Hf O Hf O Hf O O O O O Hf V O O V O O B B O O O O O O O O V V O O O O B B", "tags": "100100001000001110111101111100100010100001000010111100110001100001110101211222212111111212221122221122111111212121212111212221212211222212121221111111111111111111111111", "positions_angstrom": [[1.41, 10.308, 12.898], [1.394, 6.51, 7.733], [8.62, 4.161, 5.476], [0.447, 6.527, 11.263], [8.257, 10.079, 9.016], [5.277, 7.773, 5.948], [3.845, 8.242, 6.516], [9.301, 0.424, 6.914], [5.058, 8.373, 10.424], [4.896, 7.31, 9.226], [1.675, 0.043, 9.102], [8.517, 4.153, 8.604], [9.757, 8.275, 7.647], [2.667, 0.768, 8.065], [8.408, 9.989, 10.669], [7.053, 2.299, 11.348], [5.7, 2.432, 12.248], [6.628, 7.547, 6.802], [4.264, 5.955, 9.883], [2.703, 0.267, 12.094], [4.044, 2.265, 10.215], [7.254, 7.614, 12.561], [4.367, 3.67, 6.519], [4.523, 8.305, 11.957], [9.973, 9.928, 11.12], [9.818, 5.559, 11.93], [8.354, 5.037, 11.47], [0.696, 7.819, 12.207], [2.022, 5.938, 6.351], [6.277, 7.185, 8.369], [7.805, 8.655, 11.43], [3.202, 4.806, 6.384], [3.911, 0.792, 7.054], [8.727, 9.536, 7.565], [6.549, 2.598, 9.815], [3.847, 7.892, 8.12], [0.18, 9.347, 12.485], [3.892, 2.138, 6.096], [4.679, 3.568, 8.108], [0.535, 7.675, 8.454], [0.061, 2.708, 6.645], [8.048, 3.492, 11.868], [7.195, 4.681, 6.146], [7.486, 8.92, 6.734], [1.434, 8.998, 8.698], [0.747, 5.16, 5.634], [7.935, 7.46, 14.005], [3.81, 9.864, 6.273], [10.449, 7.083, 9.834], [7.717, 0.823, 11.305], [5.75, 8.047, 12.95], [3.152, 1.758, 12.552], [7.202, 4.192, 7.684], [10.064, 4.243, 6.296], [7.232, 6.094, 11.956], [3.37, 5.692, 11.233], [5.148, 2.332, 9.037], [7.341, 6.294, 6.085], [0.371, 0.977, 8.9], [4.18, 2.728, 11.764], [2.309, 0.152, 10.546], [2.702, 7.331, 5.761], [9.688, 4.899, 7.747], [8.979, 2.593, 8.721], [5.714, 4.137, 5.668], [1.772, 5.629, 11.006], [3.833, 4.303, 11.924], [8.292, 5.049, 9.878], [9.943, 1.676, 7.769], [3.566, 7.013, 12.158], [5.21, 1.019, 8.05], [3.902, 9.719, 12.331], [10.001, 0.818, 24.524], [6.198, 3.534, 15.576], [9.947, 4.366, 20.814], [1.252, 3.212, 22.508], [3.004, 4.629, 22.989], [1.252, 1.966, 24.096], [8.258, 7.211, 24.099], [8.197, 6.558, 15.687], [6.504, 4.63, 22.989], [8.415, 8.039, 20.345], [1.324, 9.701, 15.753], [6.547, 5.744, 19.051], [6.267, 0.198, 13.91], [6.239, 2.573, 17.436], [7.453, 3.762, 18.654], [8.263, 8.46, 22.516], [8.309, 6.489, 19.096], [1.254, 5.739, 22.709], [10.005, 9.875, 23.002], [1.255, 8.461, 22.516], [1.238, 5.324, 20.245], [9.329, 1.552, 19.764], [10.008, 8.507, 24.478], [3.003, 8.509, 24.472], [8.253, 1.964, 24.094], [3.002, 3.261, 24.464], [6.388, 4.49, 20.806], [4.59, 3.191, 20.431], [10.002, 3.26, 24.469], [4.753, 0.491, 22.705], [10.478, 6.996, 20.301], [9.54, 7.766, 16.333], [6.854, 9.784, 20.744], [9.936, 9.537, 20.936], [4.482, 8.072, 20.371], [8.328, 3.166, 20.374], [4.755, 5.743, 22.701], [8.832, 9.271, 18.753], [6.501, 3.26, 24.46], [2.984, 9.577, 20.886], [3.001, 9.877, 22.998], [4.717, 7.258, 16.769], [3.008, 6.066, 24.517], [6.456, 1.913, 20.658], [8.255, 0.487, 22.71], [5.774, 8.771, 15.9], [4.956, 4.253, 18.126], [4.791, 6.941, 18.687], [3.003, 0.821, 24.52], [8.212, 2.491, 16.546], [1.251, 0.489, 22.711], [4.751, 3.217, 22.506], [6.503, 9.878, 22.997], [6.395, 7.284, 20.529], [6.505, 6.067, 24.516], [8.052, 10.48, 15.442], [8.259, 3.211, 22.508], [8.256, 5.74, 22.705], [9.848, 9.591, 15.714], [3.014, 0.639, 19.326], [4.752, 1.966, 24.09], [4.756, 7.213, 24.095], [10.004, 6.065, 24.521], [10.005, 4.626, 22.994], [4.776, 1.797, 18.817], [1.255, 7.212, 24.1], [7.943, 1.881, 13.99], [6.506, 8.509, 24.469], [4.745, 9.797, 19.215], [4.754, 8.465, 22.513], [6.501, 0.82, 24.518], [1.194, 8.567, 20.471], [6.182, 0.471, 19.665], [1.166, 10.053, 19.06], [1.416, 4.37, 18.566], [7.814, 3.23, 15.142], [2.982, 3.535, 16.993], [3.082, 4.523, 20.835], [2.602, 9.368, 15.829], [7.487, 0.645, 14.441], [2.617, 7.079, 20.239], [8.688, 4.736, 15.006], [6.653, 6.354, 16.915], [9.734, 9.423, 13.752], [1.894, 2.014, 18.389], [3.539, 10.034, 14.99], [3.106, 8.426, 16.674], [4.013, 5.505, 16.254], [5.243, 10.248, 15.256], [9.887, 0.126, 18.896], [7.098, 0.785, 18.339], [5.365, 1.016, 16.331], [9.99, 0.534, 17.307], [3.269, 1.761, 20.835], [2.055, 3.284, 17.991], [3.959, 4.472, 17.107]]}, "structure_after_r2SCAN": {"cell_angstrom": [10.5, 10.5, 30.0], "elements": "O O O Si O O Si O O Si Si Si O O Si Si O Si O Si O Si Si Si O O Si O Si O O O Si Si O O Si O O Si O O Si O O O O O O O O O O Si O Si Si O O Si O O O O O O O O Si O O O O O O O Hf Hf Hf Hf Hf Hf O Hf O Hf O O O O Hf O Hf O O O Hf O O Hf O O O O O O Hf Hf O O O O Hf Hf O O O O O O O O O O Hf O O O O O Hf Hf Hf Hf O Hf O Hf O O O O O Hf V O O V O O B B O O O O O O O O V V O O O O B B", "tags": "100100001000001110111101111100100010100001000010111100110001100001110101211222212111111212221122221122111111212121212111212221212211222212121221111111111111111111111111", "positions_angstrom": [[1.429, 10.304, 12.944], [1.394, 6.51, 7.733], [8.62, 4.161, 5.476], [0.454, 6.52, 11.273], [8.257, 10.079, 9.016], [5.277, 7.773, 5.948], [3.845, 8.242, 6.516], [9.301, 0.424, 6.914], [5.038, 8.378, 10.43], [4.896, 7.31, 9.226], [1.675, 0.043, 9.102], [8.517, 4.153, 8.604], [9.757, 8.275, 7.647], [2.667, 0.768, 8.065], [8.411, 9.971, 10.688], [7.044, 2.279, 11.34], [5.695, 2.374, 12.249], [6.628, 7.547, 6.802], [4.27, 5.958, 9.891], [2.701, 0.258, 12.103], [4.044, 2.259, 10.212], [7.293, 7.61, 12.598], [4.367, 3.67, 6.519], [4.55, 8.318, 11.98], [9.947, 9.94, 11.246], [9.832, 5.525, 11.911], [8.354, 5.011, 11.482], [0.686, 7.805, 12.23], [2.022, 5.938, 6.351], [6.277, 7.185, 8.369], [7.834, 8.606, 11.412], [3.202, 4.806, 6.384], [3.911, 0.792, 7.054], [8.727, 9.536, 7.565], [6.55, 2.584, 9.811], [3.847, 7.892, 8.12], [0.193, 9.324, 12.581], [3.892, 2.138, 6.096], [4.679, 3.568, 8.108], [0.535, 7.675, 8.454], [0.061, 2.708, 6.645], [8.046, 3.458, 11.864], [7.195, 4.681, 6.146], [7.486, 8.92, 6.734], [1.434, 8.998, 8.698], [0.747, 5.16, 5.634], [7.958, 7.511, 14.053], [3.81, 9.864, 6.273], [10.469, 7.077, 9.84], [7.696, 0.794, 11.338], [5.803, 8.119, 12.954], [3.135, 1.758, 12.544], [7.202, 4.192, 7.684], [10.064, 4.243, 6.296], [7.256, 6.076, 12.018], [3.4, 5.692, 11.256], [5.148, 2.332, 9.037], [7.341, 6.294, 6.085], [0.371, 0.977, 8.9], [4.181, 2.712, 11.762], [2.296, 0.124, 10.558], [2.702, 7.331, 5.761], [9.688, 4.899, 7.747], [8.979, 2.593, 8.721], [5.714, 4.137, 5.668], [1.802, 5.649, 11.042], [3.866, 4.294, 11.928], [8.266, 5.036, 9.887], [9.943, 1.676, 7.769], [3.641, 6.992, 12.203], [5.21, 1.019, 8.05], [3.9, 9.718, 12.379], [10.014, 0.636, 25.165], [5.911, 3.452, 16.262], [9.964, 4.18, 21.455], [1.265, 3.029, 23.149], [3.017, 4.446, 23.63], [1.264, 1.784, 24.737], [8.27, 7.028, 24.74], [7.809, 6.997, 15.943], [6.516, 4.447, 23.63], [8.456, 7.84, 20.998], [1.518, 9.709, 16.066], [6.564, 5.632, 19.658], [6.39, 0.232, 14.348], [6.246, 2.461, 18.04], [7.425, 3.562, 19.296], [8.276, 8.278, 23.157], [8.352, 6.278, 19.772], [1.266, 5.557, 23.35], [10.017, 9.692, 23.643], [1.268, 8.278, 23.157], [1.256, 5.158, 20.9], [9.356, 1.381, 20.316], [10.02, 8.324, 25.119], [3.016, 8.326, 25.113], [8.266, 1.781, 24.735], [3.014, 3.079, 25.105], [6.403, 4.339, 21.442], [4.627, 3.05, 21.066], [10.015, 3.077, 25.11], [4.765, 0.308, 23.346], [10.499, 6.835, 20.97], [9.326, 7.986, 16.56], [6.804, 9.629, 21.38], [9.955, 9.366, 21.582], [4.509, 7.961, 21.007], [8.351, 2.982, 20.996], [4.768, 5.561, 23.342], [8.818, 9.076, 19.408], [6.513, 3.078, 25.101], [2.99, 9.444, 21.514], [3.014, 9.694, 23.639], [4.782, 7.232, 17.408], [3.021, 5.884, 25.158], [6.465, 1.75, 21.297], [8.268, 0.304, 23.351], [6.033, 8.455, 16.139], [4.969, 4.183, 18.757], [4.785, 6.883, 19.315], [3.015, 0.638, 25.161], [8.137, 2.659, 16.994], [1.264, 0.306, 23.352], [4.763, 3.034, 23.146], [6.515, 9.695, 23.638], [6.418, 7.13, 21.15], [6.517, 5.884, 25.157], [8.399, 10.79, 15.572], [8.272, 3.029, 23.149], [8.268, 5.557, 23.346], [10.03, 9.673, 15.892], [3.018, 0.504, 19.929], [4.764, 1.784, 24.731], [4.769, 7.03, 24.736], [10.016, 5.882, 25.162], [10.017, 4.444, 23.634], [4.821, 1.666, 19.403], [1.268, 7.029, 24.741], [7.683, 2.242, 14.39], [6.518, 8.326, 25.11], [4.752, 9.676, 19.813], [4.767, 8.283, 23.154], [6.513, 0.638, 25.159], [1.208, 8.421, 21.108], [6.19, 0.328, 20.278], [1.158, 9.902, 19.664], [1.418, 4.217, 19.217], [7.524, 3.453, 15.681], [3.004, 3.491, 17.62], [3.1, 4.358, 21.481], [2.812, 9.441, 16.198], [7.568, 0.913, 14.76], [2.645, 6.942, 20.891], [8.147, 5.046, 15.466], [6.649, 6.376, 17.56], [9.893, 9.335, 13.955], [1.944, 1.878, 18.946], [3.763, 9.989, 15.285], [3.366, 8.649, 17.15], [3.966, 5.533, 16.97], [5.46, 10.07, 15.648], [9.878, -0.064, 19.428], [7.132, 0.637, 18.962], [5.626, 0.686, 16.852], [9.966, 0.268, 17.819], [3.305, 1.612, 21.43], [2.078, 3.172, 18.596], [3.971, 4.437, 17.762]]}, "run_times": ["melt and quench of 2 cells with the learned potential PET-MAD, 64 runs (168 atoms): 3,073 to 8,856 s each on 4 vCPUs (AMD EPYC, Intel Xeon).", "r²SCAN relaxation, 128 runs (168 atoms): 133 to 904 s each on 16 vCPUs (AMD EPYC, Intel Xeon).", "HSE06 single point, 4 runs (168 atoms): 426 to 1,150 s each on 16 vCPUs (AMD EPYC, Intel Xeon)."]}